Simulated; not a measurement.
{"formula": "YPt2GeSi", "space_group": "P4/nmm", "property": "Bader charges", "method": {"name": "r²SCAN, with Bader's analysis of the density", "program": "our DFT code", "known_error": "In our tests on over 100 crystals, our DFT code's and VASP's mean charges of an element differed by 0.01 e in the median, and by about 0.3 e at most, in perchlorates, where our DFT code's match a calculation with all the electrons."}, "notes": ["Sites are numbered by element in the order of the structure's list, and are given only where an element's atoms differ by 0.05 e or more.", "A Bader charge is not an oxidation state: in a salt it's usually smaller, and in an alloy it also counts how the atoms share the space.", "Our own script averages the atoms' charges, and gives any maximum of the density on a bond between two like atoms of a non-metal or metalloid to those atoms.", "Electrons between the atoms, as in an electride, count as an atom's unless the density has a maximum there.", "The values leave out spin–orbit coupling."], "structure": {"origin_choice": 2, "cell": {"a": 4.208, "c": 10.049}, "sites": [["Y", "2c", 0.25, 0.25, 0.2463], ["Pt", "2a", 0.75, 0.25, 0], ["Pt", "2c", 0.25, 0.25, 0.6391], ["Ge", "2b", 0.75, 0.25, 0.5], ["Si", "2c", 0.25, 0.25, 0.8718]], "relaxed_in": "r²SCAN", "starting_structure": "a calculated one from the Open Quantum Materials Database"}, "values": {"mean_charges_e": {"Y": 1.83, "Pt": -1.55, "Ge": 0.27, "Si": 1.0}, "charges_of_unlike_sites_e": {"Pt1": -1.39, "Pt2": -1.71}, "mean_basin_volumes_Å3": {"Y": 15.1, "Pt": 23.5, "Ge": 15.4, "Si": 11.4}}, "ground_state": {"method": "r²SCAN", "program": "our DFT code", "energy_above_hull_meV_per_atom": 0, "magnetic_order": "none"}, "run_times": {"this_property": ["Our DFT code, r²SCAN single point with Bader charges (10 atoms, 486 k-points): 40 s on 4 vCPUs (AMD EPYC)."]}}